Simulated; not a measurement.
{"formula": "Sr2PtAg", "space_group": "Amm2", "property": "plasma frequency and Fermi velocity", "method": {"name": "r²SCAN", "program": "The DFT code and BoltzTraP2 26.3.1", "known_error": "In our tests on 28 metals, its plasma frequencies missed the measured ones by 13% in the median and were mostly too high, most of all in the magnets Fe and FeSn, at 1.7 and 2.6 times the measured."}, "notes": ["BoltzTraP2 interpolated the bands from 318 irreducible k-points. The sums over the Fermi surface are at 300 K, without spin–orbit coupling. The plasma frequency is Drude's, unscreened. All electrons are taken to have one mean free path λ, which isn't calculated. Correlations that make electrons heavier are left out."], "caution": "The crystal's structure or ground state is in some doubt; see the notes after the results.", "values": {"plasma_frequency_eV": 3.93, "rms_fermi_velocity_1e5_m_per_s": 6.3, "resistivity_times_mean_free_path_1e-16_ohm_m2": 21.5, "lowest_plasma_frequency_eV": 3.16, "highest_plasma_frequency_eV": 4.66, "resistivity_times_mean_free_path_along_best_axis_1e-16_ohm_m2": 16.2, "resistivity_times_mean_free_path_along_worst_axis_1e-16_ohm_m2": 34.1}, "structure": {"cell": {"a": 4.619, "b": 4.314, "c": 11.446}, "sites": [["Sr", "2a", 0, 0, 0], ["Sr", "2b", 0.5, 0, 0.2789], ["Pt", "2a", 0, 0, 0.7137], ["Ag", "2b", 0.5, 0, 0.5714]], "relaxed_in": "r²SCAN", "starting_structure": "a calculated one from the Alexandria database"}, "ground_state": {"method": "r²SCAN", "program": "dft", "energy_above_hull_meV_per_atom": 18, "magnetic_order": "none"}, "notes_on_the_results": {"notes": ["The plasma frequency is 4.66 eV along a, 3.81 along b and 3.16 along c, with a root mean square of 3.93. On their own k-mesh, these sums have 0.42 states per eV and atom at the Fermi level.", "The resistivity times λ is 16.2 × 10⁻¹⁶ Ω m² along a, 20.6 along b and 34.1 along c, with a harmonic mean of 21.5.", "The remaining notes are on the crystal's structure and ground state.", "The crystal lies 18 meV per atom above another structure of this formula, one from OQMD in space group P2_1/m."]}, "run_times": {"this_property": ["r²SCAN single point with band energies, 3 runs (4 atoms, 420 k-points): from 19 s (bands at 132 k-points) to 26 s (bands at 320 k-points) on 4 vCPUs (AMD EPYC), summing to 65 s.", "BoltzTraP2, band interpolation and Boltzmann transport, 2 runs (4 atoms, 2 bands): 5 s (132 irreducible k-points) and 5 s (318 irreducible k-points) on 4 vCPUs (Intel Xeon).", "Together these used 5.0 vCPU-minutes."]}}